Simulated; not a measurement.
{"formula": "Nb2CoNi3", "space_group": "P6_3/mmc", "property": "optical response and colour of a metal", "method": {"name": "r²SCAN", "program": "dft", "known_error": "In our tests on 21 metals, its reflectance near 633 nm missed the measured one by 4 percentage points in the median, but by 19 to 28 in copper, TiN and AuAl₂, and in an earlier test by 38 in VN."}, "notes": ["The spectrum is that of independent particles, without local fields or spin–orbit coupling. The free electrons' damping isn't calculated, but taken as 0.1 eV. The transitions between bands are smeared by 0.1 eV, and their lifetimes, which would smooth peaks and dips, are left out.", "A reflectance is a flat surface's at normal incidence, and the colour is that of its mirror reflection in daylight. They and ε are means over polarisations. The film is free-standing and has that mean ε, and the sunlight is AM1.5G. The sphere is far smaller than the wavelength, and a value for a range is a mean over photon energy.", "These are the figures of the magnetic order that is given, and can change much with that order. The plasma energy and colour can be far off if the moments are false.", "The lowest plasmon is taken as the first energy at which ε₁ rises through zero with an ε₂ under 2, or under 5 if that zero is sharp. The strongest peak of energy loss can lie far higher. Over 8 eV ε₁ often grazes zero, so the plasmon can be many eV wide, and another zero could have counted. Its energy hasn't been tested against measurement.", "The remaining notes are on the crystal's structure and ground state.", "r²SCAN puts the magnetic metals Cr, Fe and Co too low in energy beside many of their compounds, so one that has been made can seem unstable, most of all where that element is among its competing phases.", "r²SCAN can give a metal moments that are too large, or that the real one lacks, and can choose the wrong order."], "structure": {"cell": {"a": 4.756, "c": 7.829}, "sites": [["Nb", "4f", "1/3", "2/3", 0.0617], ["Co", "2a", 0, 0, 0], ["Ni", "6h", 0.8317, 0.6634, 0.25]], "relaxed_in": "r²SCAN", "starting_structure": "a calculated one from the Alexandria database"}, "values": {"unscreened_plasma_energy_of_free_electrons_eV": 2.92, "polarisation_of_plasmon_and_onset": "none, as they are those of the mean ε", "lowest_plasmon_eV": 17.1, "interband_onset_eV": null, "reflectance_percent": {"450 nm": 59, "550 nm": 63, "633 nm": 67, "650 nm": 67}, "permittivity_at_633_nm": {"ε1": -10, "ε2": 30}, "interband_ε2": {"0.5 eV": 119, "0.75 eV": 81, "1 eV": 61, "1.25 eV": 58, "1.5 eV": 43, "2 eV": 29, "3 eV": 19, "5 eV": 8.3}, "plasmonic_quality_−ε1/ε2_at_633_nm": 0.33, "colour_CIELAB": {"L*": 84, "a*": 1, "b*": 4, "C*": 4}, "sunlight_absorbed_by_an_opaque_piece_percent": 33, "daylight_through_a_10_nm_film_percent": 16, "width_of_hyperbolic_range_eV": 0.0, "absorption_of_a_small_sphere_in_water_um2_per_um3": {"400 to 700 nm": 12, "700 to 1350 nm": 3.0}, "mean_interband_ε2_from_800_to_2500_nm": 68}, "ground_state": {"method": "r²SCAN", "program": "dft", "energy_above_hull_meV_per_atom": 88, "magnetic_order": "ferromagnetic"}, "notes_on_the_results": {"notes": ["The mean ε₁ first rises through zero at 8.84 eV, but with an ε₂ of 2.0 that is too damped to count as a plasmon. With such a loss a zero counts only if its width is under a fifth of its energy, and this one's width is 3.57 eV. The lowest zero that is sharp, or has little loss, is the plasmon at 17.10 eV.", "The mean ε₂ of the transitions between bands is already over 1 at 0.3 eV, the lowest energy that is looked at, so no onset is given. A clear window, in which it stays under 1 just above the plasmon, is looked for only where the plasmon lies under 5 eV.", "The absorption of a small sphere of it in water has no strong, clear peak between 0.5 and 5 eV, but rises to 59 μm² per μm³ by 5 eV. The sphere's plasmon needs ε₁ near −3.5 and a small ε₂.", "From 0.55 eV to 1.22 eV, ε₁ is negative for one polarisation and positive for another. But to count as hyperbolic it has to be larger in size than ε₂ in both, and no such range is 0.05 eV wide. Within that stretch it comes nearest at 0.99 eV, where ε is −9.8 + 62i across c and 9.9 + 62i along c."]}, "run_times": {"this_property": ["r²SCAN single point with independent-particle optics (12 atoms, 847 k-points, 211 bands, k·p interpolation between the k-points, spin-polarised): 3.0 min on 16 vCPUs (Intel Xeon)."]}}